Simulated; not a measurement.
{"formula": "ZrPd6Pt2", "space_group": "C2/m", "property": "optical response and colour of a metal", "method": {"name": "r²SCAN", "program": "dft", "known_error": "In our tests on 21 metals, its reflectance near 633 nm missed the measured one by 4 percentage points in the median, but by 19 to 28 in copper, TiN and AuAl₂, and in an earlier test by 38 in VN."}, "notes": ["The spectrum is that of independent particles, without local fields or spin–orbit coupling. The free electrons' damping isn't calculated, but taken as 0.1 eV. The transitions between bands are smeared by 0.1 eV, and their lifetimes, which would smooth peaks and dips, are left out.", "A reflectance is a flat surface's at normal incidence, and the colour is that of its mirror reflection in daylight. They and ε are means over polarisations. The film is free-standing and has that mean ε, and the sunlight is AM1.5G. The sphere is far smaller than the wavelength, and a value for a range is a mean over photon energy.", "The lowest plasmon is taken as the first energy at which ε₁ rises through zero with an ε₂ under 2, or under 5 if that zero is sharp. The strongest peak of energy loss can lie far higher. Over 8 eV ε₁ often grazes zero, so the plasmon can be many eV wide, and another zero could have counted. Its energy hasn't been tested against measurement."], "values": {"unscreened_plasma_energy_of_free_electrons_eV": 3.64, "least_unscreened_plasma_energy_over_polarisations_eV": 3.21, "polarisation_of_plasmon_and_onset": "in the direction in which the crystal conducts best", "lowest_plasmon_eV": 8.53, "interband_onset_eV": null, "reflectance_percent": {"450 nm": 57, "550 nm": 61, "633 nm": 65, "650 nm": 66}, "permittivity_at_633_nm": {"ε1": -9.6, "ε2": 23}, "interband_ε2": {"0.5 eV": 97, "0.75 eV": 67, "1 eV": 52, "1.25 eV": 45, "1.5 eV": 39, "2 eV": 22, "3 eV": 16, "5 eV": 7.2}, "plasmonic_quality_−ε1/ε2_at_633_nm": 0.42, "colour_CIELAB": {"L*": 82, "a*": 2, "b*": 4, "C*": 4}, "sunlight_absorbed_by_an_opaque_piece_percent": 34, "daylight_through_a_10_nm_film_percent": 21, "width_of_hyperbolic_range_eV": 0.0, "absorption_of_a_small_sphere_in_water_um2_per_um3": {"400 to 700 nm": 14, "700 to 1350 nm": 3.4}, "mean_interband_ε2_from_800_to_2500_nm": 57}, "structure": {"cell": {"a": 8.834, "b": 3.998, "c": 8.329, "beta": 107.93}, "sites": [["Zr", "2a", 0, 0, 0], ["Pd", "4i", 0.001, 0, 0.6686], ["Pd", "4i", 0.3333, 0, 0.1151], ["Pd", "4i", 0.3337, 0, 0.4469], ["Pt", "4i", 0.3342, 0, 0.7787]], "relaxed_in": "r²SCAN", "starting_structure": "a calculated one from the Alexandria database"}, "ground_state": {"method": "r²SCAN", "program": "dft", "energy_above_hull_meV_per_atom": 31, "magnetic_order": "none"}, "notes_on_the_results": {"notes": ["The free electrons' plasma energy is 3.64 eV (4.1 at 23° from c, 3.5 at 41° from a and 3.2 along b). The plasmon is given for light polarised in the direction in which the crystal conducts best. With the transitions between bands, the lowest plasmon lies at 8.53 eV, where that polarisation's ε₁ rises through zero and ε₂, with the free electrons' part, is 2.0.", "For light polarised in the direction in which the crystal conducts best, the ε₂ of the transitions between bands is already over 1 at 0.3 eV, the lowest energy that is looked at, so no onset is given. A clear window, in which it stays under 1 just above the plasmon, is looked for only where the plasmon lies under 5 eV.", "At 633 nm, depending on the polarisation, the reflectance runs from 63 to 68%, a contrast of 4 points by the unrounded values.", "The absorption of a small sphere of it in water has no strong, clear peak between 0.5 and 5 eV, but rises to 74 μm² per μm³ by 5 eV. The sphere's plasmon needs ε₁ near −3.5 and a small ε₂.", "From 0.91 eV to 1.36 eV, ε₁ is negative for one polarisation and positive for another, and that is the widest of several such stretches. But to count as hyperbolic it has to be larger in size than ε₂ in both, and no such range is 0.05 eV wide. Within that stretch it comes nearest at 1.28 eV, where ε is −17 + 43i at 17° from a and 2.5 + 44i at 35° from c.", "The remaining notes are on the crystal's structure and ground state.", "The crystal lies 31 meV per atom above another structure of this formula, one built by analogy with a form of ZrPd₆Au₂, in space group P4_2/mnm."]}, "run_times": {"this_property": ["r²SCAN single point with independent-particle optics (9 atoms, 480 k-points, 240-point k-mesh for the optics, 167 bands, k·p interpolation between the k-points): 6.2 min on 4 vCPUs (Intel Xeon)."]}}